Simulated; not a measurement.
{"formula": "C34H22N4O8", "space_group": "P-1", "property": "effective masses", "method": {"name": "r²SCAN+rVV10 without spin–orbit coupling or phonons, as the bare bands' conductivity masses, averaged over each edge's carriers at 300 K", "program": "The DFT code and BoltzTraP2 26.3.1"}, "notes": ["A carrier's mass is the harmonic mean over directions.", "The distance to the next band is the least at one k-point, among the states within 0.1 eV of the edge.", "A density-of-states mass gives the effective density of states at 300 K, and can lie under the conductivity mass where a band isn't parabolic.", "Values are capped at 50 mₑ. A heavier mass is only rough, and the interpolation's noise can make it far too light.", "Coordinates of k are in the reciprocal axes of the conventional cell.", "The remaining notes are on the crystal's structure and ground state.", "In a crystal of molecules, the gap in r²SCAN+rVV10 was typically 35 to 45% narrower than by G₀W₀ in our tests."], "structure": {"cell": {"a": 6.915, "b": 7.055, "c": 13.742, "alpha": 92.94, "beta": 103.09, "gamma": 106.07}, "sites": [["C", "2i", 0.0303, 0.1687, 0.2533], ["C", "2i", 0.0275, 0.306, 0.8994], ["C", "2i", 0.0767, 0.7865, 0.9465], ["C", "2i", 0.1349, 0.2387, 0.1009], ["C", "2i", 0.1324, 0.759, 0.0512], ["C", "2i", 0.1857, 0.2134, 0.2035], ["C", "2i", 0.1738, 0.8504, 0.8004], ["C", "2i", 0.2048, 0.4306, 0.6252], ["C", "2i", 0.2171, 0.6823, 0.2485], ["C", "2i", 0.2381, 0.3296, 0.948], ["C", "2i", 0.2887, 0.2924, 0.0453], ["C", "2i", 0.2829, 0.0966, 0.5186], ["C", "2i", 0.3387, 0.7946, 0.1062], ["C", "2i", 0.3605, 0.4627, 0.5621], ["C", "2i", 0.3819, 0.7567, 0.2051], ["C", "2i", 0.3929, 0.3052, 0.5082], ["C", "2i", 0.4692, 0.6562, 0.5535], ["H", "2i", 0.0601, 0.1485, 0.3321], ["H", "2i", 0.1049, 0.405, 0.7658], ["H", "2i", 0.1508, 0.8395, 0.4402], ["H", "2i", 0.2365, 0.644, 0.3247], ["H", "2i", 0.2968, 0.8816, 0.7612], ["H", "2i", 0.3472, 0.2353, 0.2419], ["H", "2i", 0.3538, 0.3752, 0.9055], ["H", "2i", 0.4483, 0.3032, 0.0827], ["H", "2i", 0.4418, 0.7794, 0.593], ["H", "2i", 0.4617, 0.8549, 0.0696], ["H", "2i", 0.4611, 0.2197, 0.7502], ["O", "2i", 0.0162, 0.3648, 0.582], ["O", "2i", 0.2259, 0.0479, 0.5938], ["O", "2i", 0.2789, 0.4831, 0.7191], ["O", "2i", 0.2539, 0.9716, 0.4379], ["N", "2i", 0.0223, 0.6554, 0.1975], ["N", "2i", 0.2282, 0.8303, 0.8971]], "relaxed_in": "r²SCAN+rVV10", "starting_structure": "a measured one from the Crystallography Open Database"}, "values": {"electron_mass_mₑ": 17, "electron_masses_by_direction_mₑ": {"along b": 5.9, "at 16° from a": "over 50", "normal to the ab plane": "over 50"}, "electron_density_of_states_mass_mₑ": 11, "effective_density_of_conduction_states_at_300_K_per_cm3": 9.1e+20, "conduction_bottom_at": "zone-boundary point k = (0.5, 0, 0)", "distance_to_the_next_conduction_band_eV": 0.05, "hole_mass_mₑ": 17, "hole_masses_by_direction_mₑ": {"at 12° from a": 7.0, "at 4° from b": 33, "normal to the ab plane": "over 50"}, "hole_density_of_states_mass_mₑ": 9.2, "effective_density_of_valence_states_at_300_K_per_cm3": 7e+20, "valence_top_at": "zone-boundary point k = (0.5, 0, −0.5)", "distance_to_the_next_valence_band_eV": 0.35}, "ground_state": {"method": "r²SCAN+rVV10", "program": "dft", "energy_above_hull_meV_per_atom": 205, "magnetic_order": "none"}, "notes_on_the_results": {"notes": ["Electrons, whose edge lies at the zone-boundary point k = (0.5, 0, 0): 5.91 mₑ along b, 290 at 16° from a and 1200 normal to the ab plane, with a harmonic mean of 17.3. Their density-of-states mass, with all bands and valleys, is 11.0 mₑ. At the edge's own wavevector, the next band lies 0.29 eV higher. Among the states within 0.1 eV of the edge, that vertical distance falls to about 0.05 eV.", "The valence band comes within 0.02 eV of its top at the zone-boundary point k = (0.5, 0, 0) too.", "Holes, whose edge lies at the zone-boundary point k = (0.5, 0, −0.5): 6.97 mₑ at 12° from a, 32.7 at 4° from b and 3400 normal to the ab plane, with a harmonic mean of 17.2. Their band comes within 0.02 eV of that edge at the zone-boundary point k = (0.5, 0, 0), where the gap counts as direct. Their density-of-states mass, with all bands and valleys, is 9.19 mₑ. At the edge's own wavevector, the next band lies 0.57 eV lower. Among the states within 0.1 eV of the edge, that vertical distance falls to about 0.35 eV.", "The remaining notes are on the crystal's structure and ground state.", "Its volume ends 7% smaller than in the measured structure from which it began. The calculation leaves out thermal and zero-point expansion."], "on_the_method": {"known_error": "We have no test on crystals of molecules or on bands as narrow as its electrons' and holes', whose masses depend strongly on the functional, and whose real carriers often hop as small polarons."}}, "run_times": {"this_property": ["r²SCAN+rVV10 single point with band energies, 4 runs (68 atoms, 18 k-points): from 17 s (bands at 50 k-points) to 68 s (bands at 320 k-points) on 16 vCPUs, summing to 3.4 min.", "BoltzTraP2, band interpolation and Boltzmann transport (68 atoms, 6 bands, 170 irreducible k-points): 3 s on 4 vCPUs (AMD EPYC).", "Together these used 54 vCPU-minutes."]}}